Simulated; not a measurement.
{"material": "amorphous Hf₀.₆Si₀.₄O₂ on GaSb", "family": "amorphous insulators on silicon, germanium and other cubic channels", "design": {"channel": "GaSb", "host": "Hf", "guest": "Si", "share": 0.4, "nitrogen": 0}, "what": "one periodic stack of amorphous Hf₀.₆Si₀.₄O₂ and GaSb(001), with two interfaces", "formula": "Ga48Hf32O118Sb40Si21", "method": "A stack is periodic, with two abrupt interfaces on GaSb(001), and has no native oxide, interlayer, hydrogen or fixed charge. Both of the channel's faces end in Ga. The insulator has just enough extra anions to take the electrons of the faces' cut bonds. The insulator was melted and quenched between the faces by the learned potential PET-MAD, with every mass set to 25 u, under restraints that keep the channel whole, its back bonds free of anions, the anions apart and the film unpolarised. Then r²SCAN relaxed it for up to about eight steps at one k-point, with the channel's inner planes held, and lined up the two sides by the potentials at their atoms. The insulator's edges are medians over 6 cells of the glass alone, which PET-MAD quenched and r²SCAN relaxed. They are from PBE0 with 1/ε∞ of exact exchange, in one snapshot of PET-MAD's zero-point and 300 K vibrations. The channel's edges are HSE06's at r²SCAN's lattice, with the valence edge raised as spin–orbit coupling raises r²SCAN's. The code is our DFT code, but for the channel's lattice and spin–orbit shift and the glass's ε∞, which are VASP's.", "check_against_measurements": {"summary": "This method failed its check, against internal photoemission from one group on 12 channels and photoemission from seven groups on silicon. Between channels, a change in the insulator's conduction edge over the channel's valence edge was 0.68 eV off (root mean square), where 0.5 was allowed and predicting no change gives 0.70. A change of insulator was 0.69 eV off for electrons, against 0.64, and 0.87 for holes, against 0.92. Without silica, both were about twice as far off as predicting no change. Against internal photoemission, the conduction edges of insulators other than silica lay 0.5 eV too low on silicon, on average, and 0.5 eV too high on germanium. Barriers for holes were 0.7 eV too high on average, and Al₂O₃'s and HfO₂'s on silicon 0.9 to 2.3 eV too high. Nine of the alloy channels weren't compared, SiGe among them. The channel's gap, which the barrier for electrons subtracts, is unchecked, as are the density, the permittivity and the bonds.", "properties": {}}, "caveats": ["The potential feels no long-range field, and it sets where the ions near the interface end up, and so the interface's dipole. Melting eight pairs again in r²SCAN moved their mean barriers by up to 0.7 eV, and the standard errors leave that out.", "A stack has a gap if r²SCAN gives it over 0.3 eV at its one k-point. The others are averaged in, and the mean is unsound if they are the majority.", "By our own rule, a cell is partly crystallised if its cations' strongest Bragg peak is over half a perfect crystal's. Glassy ones have 0.15 to 0.4 of it, and some lie between.", "The hybrid's gaps of these glasses can miss those of real films by about 2 eV either way. Silica's is 9.9 eV against a measured 8.9 (Afanas'ev and Stesmans, 2000)."], "this_stack": {"electron_barrier_ev": 2.751, "hole_barrier_ev": 4.101, "r2scan_gap_at_one_k_point_ev": 1.009}, "mean_of_all_stacks": {"electron_barrier_ev": 2.947, "hole_barrier_ev": 3.909, "percent_with_a_gap": 100.0}, "partly_crystallised": false, "strongest_bragg_peak_of_the_cations": 0.211, "mean_atom_of_the_channel_faces": {"bonds_to_insulator_anions": 2.062, "bonds_to_insulator_cations": 0.125, "bonds_along_the_face": 0.0, "share_with_under_four_bonds": 0.062}, "largest_force_left_ev_angstrom": 0.071, "quench_ps": 13.8, "structure_from_learned_potential": {"lattice_angstrom": [[12.272, 0.0, 0.0], [0.0, 12.272, 0.0], [0.0, 0.0, 34.098]], "sites_fractional": [["Ga", 0.9601, 0.9346, 0.4531], ["Ga", 0.2817, 0.318, 0.4595], ["Ga", 0.045, 0.5292, 0.4538], ["Ga", 0.226, 0.7271, 0.4388], ["Ga", 0.5191, 0.0175, 0.4534], ["Ga", 0.7423, 0.212, 0.4584], ["Ga", 0.506, 0.502, 0.4544], ["Ga", 0.7692, 0.7661, 0.4308], ["Sb", 0.132, 0.3811, 0.4064], ["Sb", 0.3721, 0.1393, 0.4149], ["Sb", 0.1163, 0.8768, 0.4027], ["Sb", 0.3833, 0.6191, 0.4035], ["Sb", 0.633, 0.3676, 0.4127], ["Sb", 0.8822, 0.1134, 0.4106], ["Sb", 0.612, 0.8804, 0.4018], ["Sb", 0.8826, 0.6059, 0.4048], ["Ga", 0.0005, 0.2478, 0.3631], ["Ga", 0.2513, 0.0083, 0.3634], ["Ga", 0.9958, 0.7457, 0.3596], ["Ga", 0.2537, 0.5007, 0.3592], ["Ga", 0.5008, 0.2506, 0.364], ["Ga", 0.7517, 0.0033, 0.3608], ["Ga", 0.4958, 0.7475, 0.3584], ["Ga", 0.7467, 0.4928, 0.3616], ["Sb", 0.125, 0.125, 0.3149], ["Sb", 0.375, 0.375, 0.3149], ["Sb", 0.125, 0.625, 0.3149], ["Sb", 0.375, 0.875, 0.3149], ["Sb", 0.625, 0.125, 0.3149], ["Sb", 0.875, 0.375, 0.3149], ["Sb", 0.625, 0.625, 0.3149], ["Sb", 0.875, 0.875, 0.3149], ["Ga", 0.0, 0.0, 0.2699], ["Ga", 0.25, 0.25, 0.2699], ["Ga", 0.0, 0.5, 0.2699], ["Ga", 0.25, 0.75, 0.2699], ["Ga", 0.5, 0.0, 0.2699], ["Ga", 0.75, 0.25, 0.2699], ["Ga", 0.5, 0.5, 0.2699], ["Ga", 0.75, 0.75, 0.2699], ["Sb", 0.125, 0.375, 0.2249], ["Sb", 0.375, 0.125, 0.2249], ["Sb", 0.125, 0.875, 0.2249], ["Sb", 0.375, 0.625, 0.2249], ["Sb", 0.625, 0.375, 0.2249], ["Sb", 0.875, 0.125, 0.2249], ["Sb", 0.625, 0.875, 0.2249], ["Sb", 0.875, 0.625, 0.2249], ["Ga", 0.0, 0.25, 0.18], ["Ga", 0.25, 0.0, 0.18], ["Ga", 0.0, 0.75, 0.18], ["Ga", 0.25, 0.5, 0.18], ["Ga", 0.5, 0.25, 0.18], ["Ga", 0.75, 0.0, 0.18], ["Ga", 0.5, 0.75, 0.18], ["Ga", 0.75, 0.5, 0.18], ["Sb", 0.125, 0.125, 0.135], ["Sb", 0.375, 0.375, 0.135], ["Sb", 0.125, 0.625, 0.135], ["Sb", 0.375, 0.875, 0.135], ["Sb", 0.625, 0.125, 0.135], ["Sb", 0.875, 0.375, 0.135], ["Sb", 0.625, 0.625, 0.135], ["Sb", 0.875, 0.875, 0.135], ["Ga", 0.0004, 0.997, 0.0919], ["Ga", 0.2514, 0.2501, 0.0908], ["Ga", 0.9995, 0.5021, 0.0895], ["Ga", 0.2507, 0.7474, 0.09], ["Ga", 0.5035, 0.0004, 0.0902], ["Ga", 0.7428, 0.2535, 0.0892], ["Ga", 0.5, 0.5044, 0.0885], ["Ga", 0.7555, 0.7423, 0.0898], ["Sb", 0.1229, 0.3704, 0.0466], ["Sb", 0.3842, 0.1351, 0.0448], ["Sb", 0.1158, 0.8637, 0.0484], ["Sb", 0.3829, 0.6357, 0.0419], ["Sb", 0.6224, 0.3841, 0.0403], ["Sb", 0.855, 0.1055, 0.051], ["Sb", 0.641, 0.8812, 0.0491], ["Sb", 0.8901, 0.6336, 0.0418], ["Ga", 0.0118, 0.2027, 0.0166], ["Ga", 0.2285, 0.0166, 0.0148], ["Ga", 0.9685, 0.7962, 0.9893], ["Ga", 0.266, 0.4843, 0.0058], ["Ga", 0.4739, 0.2868, 0.9941], ["Ga", 0.7928, 0.9526, 0.9921], ["Ga", 0.5103, 0.7845, 0.0008], ["Ga", 0.7809, 0.4897, 0.9992], ["Hf", 0.1386, 0.3741, 0.7189], ["O", 0.7785, 0.8821, 0.8345], ["Hf", 0.2128, 0.6539, 0.8348], ["O", 0.8198, 0.2498, 0.9123], ["O", 0.0992, 0.9031, 0.9046], ["O", 0.7437, 0.2496, 0.5857], ["O", 0.0783, 0.7125, 0.6257], ["Hf", 0.0612, 0.0436, 0.9436], ["Hf", 0.3361, 0.4633, 0.5325], ["O", 0.4916, 0.6381, 0.5772], ["O", 0.5911, 0.0599, 0.8134], ["O", 0.1114, 0.1007, 0.9995], ["O", 0.7463, 0.7621, 0.9016], ["Hf", 0.8291, 0.7807, 0.702], ["O", 0.5425, 0.3303, 0.87], ["O", 0.2306, 0.6534, 0.7747], ["Si", 0.9317, 0.1831, 0.6902], ["O", 0.0352, 0.511, 0.7131], ["O", 0.2375, 0.9878, 0.9593], ["O", 0.875, 0.3385, 0.8359], ["O", 0.6575, 0.3919, 0.9348], ["Si", 0.7077, 0.7839, 0.856], ["O", 0.7916, 0.7445, 0.6448], ["O", 0.2365, 0.1042, 0.6369], ["O", 0.1415, 0.6861, 0.8865], ["O", 0.26, 0.8881, 0.7608], ["Hf", 0.8776, 0.457, 0.703], ["O", 0.2925, 0.6145, 0.5251], ["O", 0.5995, 0.5628, 0.889], ["Hf", 0.5527, 0.6738, 0.716], ["O", 0.3591, 0.5794, 0.8328], ["O", 0.9153, 0.3564, 0.5572], ["O", 0.9022, 0.5257, 0.8169], ["O", 0.8348, 0.6261, 0.7166], ["O", 0.7162, 0.9448, 0.644], ["Si", 0.115, 0.2837, 0.9023], ["O", 0.5935, 0.7478, 0.9582], ["O", 0.7256, 0.1866, 0.8516], ["Si", 0.1973, 0.3642, 0.6148], ["O", 0.4837, 0.4492, 0.7976], ["O", 0.9762, 0.9663, 0.5064], ["Si", 0.9062, 0.2955, 0.9457], ["O", 0.2713, 0.8754, 0.6756], ["Hf", 0.0745, 0.5835, 0.6608], ["O", 0.162, 0.6957, 0.6953], ["O", 0.0429, 0.2259, 0.5073], ["O", 0.4239, 0.6851, 0.7554], ["Hf", 0.58, 0.3038, 0.5869], ["O", 0.5655, 0.5653, 0.4975], ["O", 0.806, 0.2157, 0.5125], ["O", 0.8533, 0.9596, 0.7645], ["O", 0.9794, 0.8565, 0.8172], ["O", 0.7242, 0.9998, 0.5686], ["Si", 0.8606, 0.8641, 0.7976], ["O", 0.5145, 0.3237, 0.6413], ["O", 0.6435, 0.1065, 0.475], ["Hf", 0.0742, 0.3594, 0.5366], ["Hf", 0.7583, 0.5837, 0.6314], ["O", 0.726, 0.6533, 0.5784], ["O", 0.6199, 0.0485, 0.7035], ["O", 0.4967, 0.9221, 0.6633], ["O", 0.1134, 0.6547, 0.4597], ["Si", 0.3335, 0.909, 0.9416], ["O", 0.0609, 0.2741, 0.858], ["O", 0.1664, 0.791, 0.5438], ["O", 0.8424, 0.8509, 0.463], ["O", 0.6045, 0.3216, 0.7118], ["Hf", 0.0321, 0.4039, 0.8186], ["O", 0.1341, 0.5135, 0.8327], ["O", 0.6557, 0.826, 0.7059], ["O", 0.0693, 0.7446, 0.9561], ["O", 0.2879, 0.7977, 0.4792], ["O", 0.952, 0.1825, 0.9651], ["O", 0.7995, 0.4809, 0.8867], ["O", 0.7844, 0.4451, 0.7515], ["Hf", 0.0585, 0.9629, 0.8484], ["O", 0.9607, 0.3134, 0.6953], ["Si", 0.2588, 0.9221, 0.8066], ["O", 0.3802, 0.9465, 0.822], ["O", 0.412, 0.9661, 0.9084], ["O", 0.8606, 0.3776, 0.9781], ["Si", 0.2797, 0.7486, 0.5226], ["Hf", 0.3669, 0.538, 0.7707], ["O", 0.2291, 0.5186, 0.9557], ["O", 0.2258, 0.3522, 0.9053], ["Hf", 0.282, 0.7546, 0.7307], ["O", 0.7712, 0.1517, 0.7793], ["O", 0.0933, 0.0503, 0.5561], ["O", 0.6049, 0.2687, 0.7905], ["O", 0.9431, 0.1357, 0.735], ["O", 0.1512, 0.4412, 0.6511], ["O", 0.4767, 0.4193, 0.5591], ["O", 0.6393, 0.4703, 0.6089], ["Hf", 0.0459, 0.8868, 0.5586], ["O", 0.1779, 0.0241, 0.8181], ["O", 0.5769, 0.0849, 0.894], ["O", 0.6808, 0.9991, 0.9614], ["O", 0.2742, 0.7966, 0.9308], ["Si", 0.392, 0.8423, 0.6585], ["O", 0.8947, 0.842, 0.5729], ["Si", 0.7964, 0.3137, 0.5471], ["Hf", 0.5363, 0.0366, 0.947], ["Hf", 0.6047, 0.5456, 0.5529], ["O", 0.3024, 0.3038, 0.6327], ["O", 0.3875, 0.8003, 0.5429], ["Hf", 0.6076, 0.0576, 0.5308], ["O", 0.4154, 0.7427, 0.6893], ["O", 0.941, 0.9465, 0.9746], ["O", 0.1414, 0.1651, 0.919], ["O", 0.4997, 0.5063, 0.7192], ["O", 0.3879, 0.7969, 0.6153], ["O", 0.7456, 0.4427, 0.6696], ["Hf", 0.6369, 0.249, 0.903], ["Si", 0.718, 0.7279, 0.9462], ["O", 0.0802, 0.9352, 0.6156], ["O", 0.8355, 0.7644, 0.7678], ["O", 0.5856, 0.8353, 0.8584], ["O", 0.2044, 0.2418, 0.697], ["Si", 0.288, 0.1992, 0.6636], ["O", 0.636, 0.6091, 0.7604], ["Si", 0.882, 0.0865, 0.7717], ["O", 0.1085, 0.2759, 0.5976], ["O", 0.0302, 0.4726, 0.502], ["Hf", 0.4889, 0.482, 0.8582], ["O", 0.6195, 0.6144, 0.6664], ["O", 0.2327, 0.342, 0.5111], ["O", 0.9471, 0.0893, 0.8144], ["Si", 0.8087, 0.4537, 0.8405], ["O", 0.2001, 0.8266, 0.8328], ["O", 0.8042, 0.7885, 0.976], ["Si", 0.3018, 0.4304, 0.9322], ["Hf", 0.9553, 0.114, 0.53], ["O", 0.3903, 0.4208, 0.4761], ["Hf", 0.7852, 0.6073, 0.7794], ["Hf", 0.6176, 0.4107, 0.7642], ["Hf", 0.7444, 0.8307, 0.5934], ["O", 0.4307, 0.9053, 0.9761], ["O", 0.9707, 0.0637, 0.8895], ["O", 0.8137, 0.1644, 0.6698], ["O", 0.5349, 0.1836, 0.5518], ["O", 0.4017, 0.1649, 0.6838], ["O", 0.3941, 0.4756, 0.9043], ["O", 0.6942, 0.3946, 0.5394], ["O", 0.0182, 0.1182, 0.6643], ["O", 0.9172, 0.1167, 0.5883], ["Si", 0.6663, 0.1654, 0.8075], ["O", 0.0692, 0.3415, 0.7698], ["O", 0.358, 0.3707, 0.9734], ["Hf", 0.09, 0.1071, 0.613], ["O", 0.6949, 0.4655, 0.8182], ["O", 0.5824, 0.8323, 0.58], ["O", 0.9175, 0.5456, 0.6482], ["Hf", 0.5101, 0.9739, 0.8523], ["O", 0.7367, 0.5883, 0.9503], ["Hf", 0.1087, 0.8342, 0.66], ["Hf", 0.5822, 0.4455, 0.6698], ["Hf", 0.5573, 0.1865, 0.6807], ["O", 0.5031, 0.969, 0.5037], ["Si", 0.6928, 0.5045, 0.9142], ["Si", 0.1432, 0.7776, 0.9192], ["Si", 0.4672, 0.7675, 0.5779], ["Hf", 0.8939, 0.187, 0.8602], ["O", 0.6124, 0.1515, 0.6271], ["O", 0.2148, 0.4401, 0.5761], ["O", 0.2677, 0.4479, 0.7398], ["O", 0.5379, 0.2007, 0.9545], ["O", 0.7333, 0.6788, 0.8302], ["O", 0.9732, 0.8388, 0.6922], ["Hf", 0.7678, 0.1035, 0.617], ["O", 0.0151, 0.3468, 0.9252], ["Si", 0.6215, 0.9366, 0.6792]]}, "structure_after_r2scan": {"lattice_angstrom": [[12.272, 0.0, 0.0], [0.0, 12.272, 0.0], [0.0, 0.0, 34.098]], "sites_fractional": [["Ga", 0.9626, 0.9404, 0.4479], ["Ga", 0.2839, 0.3189, 0.4571], ["Ga", 0.0486, 0.5354, 0.4518], ["Ga", 0.2363, 0.7335, 0.441], ["Ga", 0.5166, 0.0149, 0.4498], ["Ga", 0.7393, 0.2104, 0.4541], ["Ga", 0.5068, 0.5026, 0.4509], ["Ga", 0.7677, 0.7667, 0.4294], ["Sb", 0.1331, 0.3826, 0.4058], ["Sb", 0.3721, 0.141, 0.4139], ["Sb", 0.1235, 0.8765, 0.4023], ["Sb", 0.3835, 0.6215, 0.4028], ["Sb", 0.6328, 0.3663, 0.4109], ["Sb", 0.8828, 0.1162, 0.4078], ["Sb", 0.6115, 0.8791, 0.4001], ["Sb", 0.882, 0.6072, 0.4047], ["Ga", 0.0026, 0.2504, 0.3621], ["Ga", 0.252, 0.0099, 0.3626], ["Ga", 0.9982, 0.747, 0.3598], ["Ga", 0.254, 0.5015, 0.3589], ["Ga", 0.5004, 0.25, 0.3631], ["Ga", 0.7519, 0.0033, 0.3599], ["Ga", 0.4953, 0.747, 0.3572], ["Ga", 0.7473, 0.493, 0.361], ["Sb", 0.125, 0.125, 0.3149], ["Sb", 0.375, 0.375, 0.3149], ["Sb", 0.125, 0.625, 0.3149], ["Sb", 0.375, 0.875, 0.3149], ["Sb", 0.625, 0.125, 0.3149], ["Sb", 0.875, 0.375, 0.3149], ["Sb", 0.625, 0.625, 0.3149], ["Sb", 0.875, 0.875, 0.3149], ["Ga", 0.0, 0.0, 0.2699], ["Ga", 0.25, 0.25, 0.2699], ["Ga", 0.0, 0.5, 0.2699], ["Ga", 0.25, 0.75, 0.2699], ["Ga", 0.5, 0.0, 0.2699], ["Ga", 0.75, 0.25, 0.2699], ["Ga", 0.5, 0.5, 0.2699], ["Ga", 0.75, 0.75, 0.2699], ["Sb", 0.125, 0.375, 0.2249], ["Sb", 0.375, 0.125, 0.2249], ["Sb", 0.125, 0.875, 0.2249], ["Sb", 0.375, 0.625, 0.2249], ["Sb", 0.625, 0.375, 0.2249], ["Sb", 0.875, 0.125, 0.2249], ["Sb", 0.625, 0.875, 0.2249], ["Sb", 0.875, 0.625, 0.2249], ["Ga", 0.0, 0.25, 0.18], ["Ga", 0.25, 0.0, 0.18], ["Ga", 0.0, 0.75, 0.18], ["Ga", 0.25, 0.5, 0.18], ["Ga", 0.5, 0.25, 0.18], ["Ga", 0.75, 0.0, 0.18], ["Ga", 0.5, 0.75, 0.18], ["Ga", 0.75, 0.5, 0.18], ["Sb", 0.125, 0.125, 0.135], ["Sb", 0.375, 0.375, 0.135], ["Sb", 0.125, 0.625, 0.135], ["Sb", 0.375, 0.875, 0.135], ["Sb", 0.625, 0.125, 0.135], ["Sb", 0.875, 0.375, 0.135], ["Sb", 0.625, 0.625, 0.135], ["Sb", 0.875, 0.875, 0.135], ["Ga", 0.9976, 0.9996, 0.0919], ["Ga", 0.2506, 0.2511, 0.0899], ["Ga", 0.0, 0.5016, 0.0887], ["Ga", 0.2498, 0.748, 0.0894], ["Ga", 0.5043, 0.0005, 0.0896], ["Ga", 0.7422, 0.2532, 0.0887], ["Ga", 0.4993, 0.5055, 0.0878], ["Ga", 0.7555, 0.7411, 0.0897], ["Sb", 0.1215, 0.3697, 0.0439], ["Sb", 0.3828, 0.1329, 0.0427], ["Sb", 0.1123, 0.8658, 0.0477], ["Sb", 0.3809, 0.6358, 0.0399], ["Sb", 0.6184, 0.3821, 0.0386], ["Sb", 0.8515, 0.1042, 0.0487], ["Sb", 0.6401, 0.8782, 0.0474], ["Sb", 0.8863, 0.6312, 0.0399], ["Ga", 0.008, 0.2032, 0.0147], ["Ga", 0.2244, 0.0175, 0.013], ["Ga", 0.9647, 0.7949, 0.9895], ["Ga", 0.2626, 0.4866, 0.0031], ["Ga", 0.4706, 0.2834, 0.9921], ["Ga", 0.786, 0.9481, 0.99], ["Ga", 0.5081, 0.7816, 0.9986], ["Ga", 0.7746, 0.4862, 0.9972], ["Hf", 0.1224, 0.3654, 0.7168], ["O", 0.7706, 0.8783, 0.83], ["Hf", 0.2053, 0.6576, 0.8357], ["O", 0.8125, 0.2465, 0.9093], ["O", 0.0924, 0.9007, 0.9037], ["O", 0.7397, 0.2492, 0.5784], ["O", 0.0853, 0.7102, 0.6224], ["Hf", 0.0537, 0.0425, 0.9424], ["Hf", 0.337, 0.4655, 0.53], ["O", 0.4892, 0.6289, 0.571], ["O", 0.5809, 0.0526, 0.8111], ["O", 0.1074, 0.1016, 0.9964], ["O", 0.7398, 0.7621, 0.8983], ["Hf", 0.8248, 0.7824, 0.6977], ["O", 0.5421, 0.3279, 0.8653], ["O", 0.2299, 0.6663, 0.7759], ["Si", 0.921, 0.1851, 0.6855], ["O", 0.0324, 0.51, 0.7107], ["O", 0.2324, 0.9852, 0.9574], ["O", 0.8645, 0.3381, 0.8319], ["O", 0.653, 0.391, 0.9308], ["Si", 0.7007, 0.7819, 0.8529], ["O", 0.7912, 0.7447, 0.6397], ["O", 0.2302, 0.1037, 0.6335], ["O", 0.1297, 0.6861, 0.8859], ["O", 0.2507, 0.8894, 0.7591], ["Hf", 0.8725, 0.4627, 0.7001], ["O", 0.2906, 0.6167, 0.524], ["O", 0.5924, 0.5611, 0.8853], ["Hf", 0.5437, 0.6677, 0.7091], ["O", 0.35, 0.5812, 0.8336], ["O", 0.9152, 0.3543, 0.552], ["O", 0.891, 0.5242, 0.8107], ["O", 0.8258, 0.6271, 0.7116], ["O", 0.7201, 0.9483, 0.6376], ["Si", 0.1072, 0.2816, 0.8996], ["O", 0.589, 0.746, 0.9553], ["O", 0.719, 0.1827, 0.847], ["Si", 0.1951, 0.3647, 0.612], ["O", 0.4727, 0.4536, 0.7925], ["O", 0.9785, 0.9712, 0.5014], ["Si", 0.8984, 0.2914, 0.9432], ["O", 0.2725, 0.8741, 0.6678], ["Hf", 0.0748, 0.5843, 0.6588], ["O", 0.1588, 0.6999, 0.6936], ["O", 0.0455, 0.2314, 0.5019], ["O", 0.3906, 0.6313, 0.7328], ["Hf", 0.5767, 0.3023, 0.5814], ["O", 0.5719, 0.5686, 0.4922], ["O", 0.8072, 0.2169, 0.5065], ["O", 0.8468, 0.957, 0.7606], ["O", 0.9738, 0.8597, 0.8147], ["O", 0.7195, 0.9978, 0.5631], ["Si", 0.8561, 0.8626, 0.7941], ["O", 0.5144, 0.3229, 0.6363], ["O", 0.6406, 0.1046, 0.4706], ["Hf", 0.0763, 0.362, 0.5333], ["Hf", 0.7598, 0.5849, 0.626], ["O", 0.7279, 0.6523, 0.5728], ["O", 0.6234, 0.0493, 0.6977], ["O", 0.5002, 0.9374, 0.6529], ["O", 0.1145, 0.6629, 0.4554], ["Si", 0.3291, 0.9072, 0.94], ["O", 0.0531, 0.2769, 0.8549], ["O", 0.1569, 0.7912, 0.5397], ["O", 0.8423, 0.8611, 0.457], ["O", 0.6093, 0.3083, 0.7063], ["Hf", 0.022, 0.4062, 0.8159], ["O", 0.1295, 0.5177, 0.8247], ["O", 0.6572, 0.8286, 0.697], ["O", 0.0685, 0.7448, 0.9568], ["O", 0.3021, 0.7988, 0.4822], ["O", 0.945, 0.1789, 0.9627], ["O", 0.7905, 0.482, 0.8812], ["O", 0.7635, 0.4533, 0.7449], ["Hf", 0.054, 0.9598, 0.8477], ["O", 0.9529, 0.3147, 0.6924], ["Si", 0.2501, 0.9247, 0.8048], ["O", 0.3719, 0.9461, 0.8202], ["O", 0.4056, 0.9652, 0.9064], ["O", 0.8523, 0.3747, 0.9749], ["Si", 0.2779, 0.7503, 0.525], ["Hf", 0.3365, 0.5305, 0.7727], ["O", 0.2313, 0.5191, 0.9522], ["O", 0.2172, 0.351, 0.9032], ["Hf", 0.2765, 0.7564, 0.7283], ["O", 0.7524, 0.145, 0.773], ["O", 0.0922, 0.0557, 0.552], ["O", 0.5872, 0.2594, 0.7873], ["O", 0.9266, 0.1344, 0.7297], ["O", 0.1487, 0.4418, 0.648], ["O", 0.4795, 0.4178, 0.5533], ["O", 0.6444, 0.4668, 0.6027], ["Hf", 0.041, 0.8916, 0.5535], ["O", 0.1686, 0.0259, 0.816], ["O", 0.5717, 0.0814, 0.8917], ["O", 0.6743, 0.9981, 0.9591], ["O", 0.2702, 0.7951, 0.9279], ["Si", 0.4017, 0.8509, 0.6598], ["O", 0.8917, 0.8429, 0.5671], ["Si", 0.7957, 0.3146, 0.541], ["Hf", 0.5305, 0.0367, 0.9453], ["Hf", 0.6099, 0.5442, 0.5473], ["O", 0.2989, 0.3021, 0.6298], ["O", 0.3675, 0.8008, 0.5554], ["Hf", 0.6029, 0.058, 0.5265], ["O", 0.4317, 0.7977, 0.7027], ["O", 0.9356, 0.9442, 0.9725], ["O", 0.1328, 0.1614, 0.9148], ["O", 0.5333, 0.4968, 0.7153], ["O", 0.4186, 0.7574, 0.6271], ["O", 0.7562, 0.4366, 0.6615], ["Hf", 0.6319, 0.247, 0.9], ["Si", 0.7135, 0.7264, 0.9432], ["O", 0.0745, 0.9362, 0.6111], ["O", 0.839, 0.7609, 0.7643], ["O", 0.5777, 0.8312, 0.8546], ["O", 0.1976, 0.2404, 0.6935], ["Si", 0.2826, 0.1979, 0.6605], ["O", 0.6242, 0.6582, 0.7567], ["Si", 0.8674, 0.0861, 0.7672], ["O", 0.1057, 0.2778, 0.5944], ["O", 0.036, 0.4792, 0.5001], ["Hf", 0.4844, 0.4783, 0.8546], ["O", 0.6197, 0.6103, 0.6601], ["O", 0.235, 0.3431, 0.5084], ["O", 0.9324, 0.0962, 0.8094], ["Si", 0.7981, 0.4537, 0.8351], ["O", 0.1917, 0.8301, 0.832], ["O", 0.8, 0.7864, 0.9724], ["Si", 0.2991, 0.4247, 0.93], ["Hf", 0.9573, 0.1195, 0.5243], ["O", 0.3883, 0.4264, 0.4728], ["Hf", 0.7675, 0.6128, 0.7747], ["Hf", 0.6061, 0.3979, 0.7596], ["Hf", 0.7427, 0.831, 0.5889], ["O", 0.4275, 0.9029, 0.9738], ["O", 0.9638, 0.0616, 0.8855], ["O", 0.806, 0.1706, 0.663], ["O", 0.5297, 0.1866, 0.5451], ["O", 0.397, 0.1632, 0.6798], ["O", 0.3911, 0.4623, 0.9004], ["O", 0.6971, 0.3974, 0.5317], ["O", 0.0098, 0.1226, 0.6598], ["O", 0.9143, 0.118, 0.5823], ["Si", 0.6543, 0.1587, 0.8043], ["O", 0.0497, 0.3367, 0.7677], ["O", 0.3541, 0.3653, 0.9706], ["Hf", 0.0847, 0.1084, 0.6091], ["O", 0.6837, 0.4654, 0.8122], ["O", 0.5792, 0.8236, 0.5789], ["O", 0.9195, 0.5513, 0.6456], ["Hf", 0.502, 0.9703, 0.8512], ["O", 0.7325, 0.5875, 0.9461], ["Hf", 0.1081, 0.8355, 0.655], ["Hf", 0.595, 0.4373, 0.6646], ["Hf", 0.5534, 0.1819, 0.6743], ["O", 0.5011, 0.9656, 0.5002], ["Si", 0.6871, 0.5041, 0.9105], ["Si", 0.1376, 0.7772, 0.9191], ["Si", 0.4668, 0.7544, 0.5816], ["Hf", 0.8871, 0.1857, 0.8567], ["O", 0.6085, 0.1499, 0.6202], ["O", 0.2165, 0.4404, 0.5737], ["O", 0.2495, 0.4312, 0.7424], ["O", 0.5349, 0.2012, 0.9512], ["O", 0.727, 0.6758, 0.8275], ["O", 0.9695, 0.837, 0.6858], ["Hf", 0.7655, 0.1052, 0.6106], ["O", 0.0065, 0.3429, 0.9224], ["Si", 0.624, 0.9398, 0.6723]]}, "definitions": "The barrier for holes is the channel's valence edge less the insulator's, and that for electrons is the insulator's conduction edge less the channel's. By our own rule, the glass's valence edge passes over one filled level for every 20 anions, which in oxides usually puts it 0.2 to 0.7 eV under the highest, and with nitrogen can put it further. Its conduction edge passes over up to as many empty levels that are spread over fewer than ten atoms.", "run_times": ["r²SCAN and HSE06 on the channel's crystal in our DFT code (8 atoms): 64 s on 16 vCPUs (AMD EPYC).", "melt, quench and vibrations of the glass with PET-MAD, 6 runs (105 atoms): 1,187 to 1,259 s each on 4 vCPUs (Intel Xeon).", "r²SCAN relaxation of the glass in our DFT code, 6 runs (105 atoms): 178 to 429 s each on 16 vCPUs (AMD EPYC, Intel Xeon).", "levels of the glass in our DFT code, once with HSE06 and twice with dielectric-dependent PBE0, 6 runs (105 atoms): 356 to 573 s each on 16 vCPUs (AMD EPYC, Intel Xeon).", "melt and quench of the insulator on the channel with PET-MAD, 10 runs (259 atoms): 1,084 to 1,282 s each on 16 vCPUs (AMD EPYC).", "r²SCAN relaxation of the stack in our DFT code, 10 runs (259 atoms): 357 to 1,014 s each on 16 vCPUs (AMD EPYC, Intel Xeon)."]}